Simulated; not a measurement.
{"formula": "Na6GaP3", "space_group": "P-1", "property": "band gap under pressure", "method": {"name": "r²SCAN, from cells of slightly less and more volume with the shape and atoms relaxed, at 0 K", "program": "dft", "known_error": "In our tests of r²SCAN on nine mostly stiff crystals without moments, the gap's dE/d ln V was on average 1.0 eV from the measured one and its dE/dP 7 meV per GPa, though a soft crystal's error per GPa can be many times that."}, "notes": ["The remaining notes are on the crystal's structure and ground state.", "The gap in r²SCAN is typically 20 to 30% too narrow, by our tests."], "values": {"gap_slope_with_pressure_meV_per_GPa": 132, "gap_slope_with_log_volume_eV": -3.71, "least_direct_gap_slope_with_log_volume_eV": -3.37, "hydrostatic_bulk_modulus_GPa": 28.2}, "structure": {"cell": {"a": 7.894, "b": 7.956, "c": 16.793, "alpha": 94.3, "beta": 94.99, "gamma": 119.66}, "sites": [["Na", "2i", 0.0228, 0.3284, 0.0675], ["Na", "2i", 0.0432, 0.728, 0.3033], ["Na", "2i", 0.1031, 0.0809, 0.1963], ["Na", "2i", 0.1646, 0.4758, 0.4316], ["Na", "2i", 0.2102, 0.9281, 0.6975], ["Na", "2i", 0.2318, 0.2312, 0.5571], ["Na", "2i", 0.2449, 0.8724, 0.5013], ["Na", "2i", 0.2882, 0.6583, 0.8025], ["Na", "2i", 0.3103, 0.0191, 0.0582], ["Na", "2i", 0.3629, 0.7457, 0.1951], ["Na", "2i", 0.3715, 0.6261, 0.9991], ["Na", "2i", 0.4482, 0.4716, 0.3058], ["Ga", "2i", 0.29, 0.2916, 0.8742], ["Ga", "2i", 0.4529, 0.1238, 0.3745], ["P", "2i", 0.0113, 0.3178, 0.8815], ["P", "2i", 0.1544, 0.1142, 0.3798], ["P", "2i", 0.2405, 0.5944, 0.6182], ["P", "2i", 0.303, 0.0068, 0.8817], ["P", "2i", 0.4143, 0.4189, 0.1307], ["P", "2i", 0.4455, 0.8257, 0.371]], "relaxed_in": "r²SCAN", "starting_structure": "a calculated one from the Open Quantum Materials Database"}, "ground_state": {"method": "r²SCAN", "program": "dft", "energy_above_hull_meV_per_atom": 0, "band_gap_eV": 1.56, "magnetic_order": "none"}, "notes_on_the_results": {"notes": ["With 2% less and more volume (steps of 0.02 in ln V), and the shape and atoms relaxed, the pressure changes by +0.59 and −0.54 GPa, which is a bulk modulus of 28.2 GPa. Each 1% of volume changes a by 0.33%, b by 0.27% and c by 0.41%, and the angles too.", "The r²SCAN gap changes by +75 meV when squeezed and by −73 meV when stretched, so dE/d ln V is −3.71 eV and dE/dP is 131.7 meV per GPa.", "The least direct gap changes by +68 meV when squeezed and by −66 meV when stretched, so its dE/d ln V is −3.37 eV and its dE/dP is 119.7 meV per GPa."]}, "run_times": {"this_property": ["r²SCAN relaxation in a fixed cell, 9 runs (40 atoms, 60 k-points): from 34 s (1 step) to 2.5 min (4 steps) on 16 vCPUs, summing to 9.6 min.", "r²SCAN single point with band energies, 3 runs (40 atoms, 12 k-points, bands at 47 k-points): 35 to 60 s each on 16 vCPUs (Intel Xeon), summing to 2.4 min.", "Together these used 3.2 vCPU-hours."]}}